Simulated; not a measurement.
{"formula": "RbSrVCl6", "space_group": "P312", "property": "relaxed structure and formation energy", "method": {"name": "r²SCAN+U+rVV10 (U = 1 eV on V)", "program": "dft", "known_error": "On oxides and halides with a U in our tests, it missed measured formation enthalpies by 0.03 eV per atom and volumes by 2% on average. Its competing phases and elements may have used any of our builds. Put on one zero, their energies agreed within 0.13 meV per atom in nine of ten, but about one magnetic run in fifty ended in another state."}, "notes": ["A learned potential took the relaxation's first steps, and DFT finished it. No distortion of lower symmetry was looked for, except any that an order of spins or orbitals brings, so the crystal may be unstable against one.", "The hull is built from a list of measured and predicted phases of these elements, in the same method. Most of those were relaxed by a learned potential and then loosely by DFT, which in a few left the potential's cell as it was.", "The energies of the metals with a U, and of O₂, F₂ and Cl₂, each have a shift that is fitted to measured formation enthalpies.", "The formation energy is relative to bcc Rb, fcc Sr (ferromagnetic in r²SCAN+rVV10, unlike the real metal; the moments lower that metal by about 8 meV per Sr atom), V's fitted energy and Cl₂'s fitted energy.", "Our list of phases has no other structure of this formula, so none was compared.", "In our tests on five chlorides and bromides, the gap in r²SCAN with a U was up to 1.5 eV too narrow.", "r²SCAN+U+rVV10 can choose the wrong magnetic order, or give one to a crystal that really has none."], "caution": "Some of these results are doubtful; see the notes after them.", "structure": {"cell": {"a": 6.986, "c": 6.704}, "sites": [["Rb", "1a", 0, 0, 0], ["Sr", "1d", "1/3", "2/3", 0.5], ["V", "1f", "2/3", "1/3", 0.5], ["Cl", "6l", 0.3908, 0.0504, 0.7092]], "relaxed_in": "r²SCAN+U+rVV10 (U = 1 eV on V)", "before_relaxation": {"source": "a calculated one from the Alexandria database", "space_group": "P312", "cell": {"a": 7.038, "c": 7.06}, "sites": [["Rb", "1a", 0, 0, 0], ["Sr", "1d", "1/3", "2/3", 0.5], ["V", "1f", "2/3", "1/3", 0.5], ["Cl", "6l", 0.3937, 0.0522, 0.7006]]}}, "values": {"formation_energy_eV_per_atom": -2.08, "energy_above_hull_meV_per_atom": 74, "band_gap_eV": 1.58, "gap_is_direct": false, "least_direct_gap_eV": 1.64, "density_g_per_cm3": 2.56, "volume_Å3_per_atom": 31.49, "magnetic_order": "ferromagnetic", "kind_of_order_is_decided_in_this_method": false, "net_moment_μB_per_formula_unit": 2.0, "dimensions_of_bonding": 3, "is_polar": false, "nearest_neighbours_Å": {"V–Cl": 2.4, "Sr–Cl": 2.87, "Rb–Cl": 3.23}, "neighbours": {"Rb": "6 Cl at 3.23 Å [RbCl₆ octahedron, angles 86 to 101°]", "Sr": "6 Cl at 2.87 Å [SrCl₆ octahedron, angles 72 to 98°]", "V": "6 Cl at 2.40 Å [VCl₆ octahedron]", "Cl": "1 V at 2.40 Å, 1 Sr at 2.87 Å and 1 Rb at 3.23 Å"}, "lowest_mixture_of_other_formulas": [{"formula": "Rb3V2Cl9", "space_group": "P6_3/mmc", "share_of_atoms": 0.518, "formation_energy_eV_per_atom": -1.888, "structure_is_by_analogy": true}, {"formula": "SrCl2", "space_group": "Pnma", "share_of_atoms": 0.333, "formation_energy_eV_per_atom": -2.857, "structure_is_by_analogy": true}, {"formula": "VCl3", "space_group": "P-1", "share_of_atoms": 0.148, "formation_energy_eV_per_atom": -1.498, "structure_is_from": "the Materials Project"}], "energy_above_that_mixture_meV_per_atom": 74}, "notes_on_the_results": {"notes": ["The lowest orders that were compared lie within 1 meV per magnetic atom of each other, so in this method the crystal would order only below about 10 K, if at all, unless other pairs of spins couple more strongly.", "Through its 6 Cl, Sr shares edges with 3 V. Through its 6 Cl, V shares edges with 3 Sr. That count leaves out Rb.", "The SrCl₂ in the mixture lies 9 meV per atom below a measured form, which is in space group Fm-3m (COD 1541509).", "The magnetic order is undecided, since the lowest states are too close to rank with confidence.", "The gap depends on the order: in r²SCAN+U+rVV10 and on the same k-points, another state, with opposed spins and no net moment, has a gap that is 0.07 eV wider.", "Occupations of the d shells' natural orbitals, out of 1 for each spin, with U = 1 eV on V: V, majority 0.99 × 2, 0.28 × 2, 0.13 and minority 0.23 × 2, 0.09, 0.07 × 2.", "The electrons with a U may settle in several states, and this is the lowest that a search found in this cell.", "The band gap is indirect, from M to Γ. Both edges of the gap belong to the majority spin. The least direct gap within one spin lies at M."]}, "run_times": {"relaxation_and_ground_state": ["The learned potential PET-OMat, first guess at the structure, which DFT may not use (9 atoms): 7 s on 4 vCPUs (AMD EPYC).", "r²SCAN+U+rVV10 single point, 7 runs (spin-polarised): from 8 s (9 atoms, 4×4×4 k-mesh, light settings) to 16 s (9 atoms, 150 k-points) on 4 vCPUs, summing to 86 s.", "r²SCAN+U+rVV10 single point, 4 runs (spin-polarised): from 12 s (18 atoms, 32 k-points, light settings) to 26 s (18 atoms, 96 k-points) on 16 vCPUs (Intel Xeon), summing to 71 s.", "r²SCAN+U+rVV10 search for the lowest filling of the orbitals, 2 runs (9 atoms, 12 k-points, spin-polarised, light settings): 17 to 42 s each on 4 vCPUs (Intel Xeon).", "r²SCAN+U+rVV10 relaxation (9 atoms, 4×4×4 k-mesh, spin-polarised, 6 steps): 18 s on 16 vCPUs (Intel Xeon).", "r²SCAN+U+rVV10 single point (9 atoms, 4×4×4 k-mesh, light settings): 33 s on 4 vCPUs (AMD EPYC).", "r²SCAN+U+rVV10 single point with band energies, 2 runs (9 atoms, 192 k-points, spin-polarised): 11 s (bands at 9 k-points) and 26 s (bands at 34 k-points) on 16 vCPUs (Intel Xeon).", "Together these used 46 vCPU-minutes."]}}